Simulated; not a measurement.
{"formula": "Mn3Nb(PO4)6", "space_group": "R3", "property": "orbital make-up of the electronic states", "method": {"name": "r²SCAN+U (U = 1.7 eV on Mn), with Löwdin's projections of the states", "program": "our DFT code", "known_error": "In our tests on eleven compounds of Cr to Ni, VASP's U, which acts on other orbitals than our DFT code's, gave the d states 1 to 9 points more of the valence edge, in one made the lowest empty state another band's, and moved the d states' centre up by up to 0.4 eV and the anion's p down by up to 0.6 in the five where those were compared, while another choice of orbitals often changes a share by 10 to 60% of itself."}, "notes": ["Our DFT code projects the states on free atoms' orbitals, made orthogonal by Löwdin's method, and our own script averages over energy, so counts and shares are approximate.", "A shell's centre is the mean energy of the middle 80% of its filled states, over all its element's atoms, and its marks are the means around their 10% and 90% points. Its count includes its share of the bonds, so a formally empty shell has one too.", "What a shell has below the lowest energy that is counted, as in the 2s bands of N, O and F, is left out, so its count can be short.", "Energies are from the Fermi level, and states are counted down to −12 eV. A shell may have gaps between its marks, so its centre is a mean and needn't be a level. Weight in a distant band can pull a mark far out, and the centre too.", "The U lowers the filled states of the shell that it acts on and raises the empty ones, so these figures depend on its size.", "Densities of states are of both spins, and are converged to about 5%, except beside narrow peaks and in dips. Those at the Fermi level are averaged over about 0.1 eV, so beside a steep edge they take in its tail.", "The rest of the states lies in shells that aren't named, such as most elements' outer s, or in no orbital, as between the atoms. Most metals' empty p shells aren't projected on, so their neighbours' counts and shares take in part of that weight.", "The remaining notes are on the crystal's structure and ground state.", "r²SCAN+U can choose the wrong magnetic order, or give one to a crystal that really has none."], "caution": "The crystal's structure or ground state is in some doubt; see the notes after the results.", "values": {"filled_shells": {"Mn 3d": {"electrons_per_atom": 4.7, "centre_eV": -4.2, "lower_mark_eV": -6.6, "upper_mark_eV": -1.2}, "Nb 4d": {"electrons_per_atom": 2.5, "centre_eV": -4.68, "lower_mark_eV": -8.3, "upper_mark_eV": -1.6}, "P 3p": {"electrons_per_atom": 1.0, "centre_eV": -5.14, "lower_mark_eV": -6.7, "upper_mark_eV": -2.1}, "O 2p": {"electrons_per_atom": 4.9, "centre_eV": -2.92, "lower_mark_eV": -6.7, "upper_mark_eV": -0.5}}, "states_at_the_fermi_level_per_eV_per_atom": 0.36, "mean_states_per_eV_per_atom_in_ranges_from_the_fermi_level": {"−1.5 to 0 eV": 0.74, "−0.3 to 0 eV": 0.68, "0 to 0.3 eV": 0.098, "0 to 1.5 eV": 0.02}, "shares_at_the_fermi_level_percent": {"O 2p": 96, "Mn 3d": 2, "the rest": 1}, "states_at_the_fermi_level_per_eV_per_atom_of_its_element": {"Mn 3d": 0.083, "Nb 4d": 0.01, "P 3p": 0.004, "O 2p": 0.49}}, "structure": {"cell": {"a": 8.211, "c": 21.7}, "sites": [["Mn", "3a", 0, 0, 0], ["Mn", "3a", 0, 0, 0.2114], ["Mn", "3a", 0, 0, 0.5069], ["Nb", "3a", 0, 0, 0.7205], ["P", "9b", 0.0046, 0.2909, 0.606], ["P", "9b", 0.0137, 0.7289, 0.1104], ["O", "9b", 0.0784, 0.2177, 0.2606], ["O", "9b", -0.022, 0.7943, 0.7708], ["O", "9b", 0.0825, 0.218, 0.5551], ["O", "9b", 0.018, 0.821, 0.0489], ["O", "9b", 0.1432, 0.4722, 0.3334], ["O", "9b", 0.1946, 0.7383, 0.829], ["O", "9b", 0.1428, 0.5009, 0.6128], ["O", "9b", 0.2107, 0.7631, 0.1231]], "relaxed_in": "r²SCAN+U (U = 1.7 eV on Mn)", "starting_structure": "a calculated one from the Materials Project"}, "ground_state": {"method": "r²SCAN+U", "program": "our DFT code", "energy_above_hull_meV_per_atom": 44, "magnetic_order": "ferrimagnetic", "kind_of_order_is_decided_in_this_method": false}, "notes_on_the_results": {"notes": ["Within 1.5 eV of the Fermi level the density of states, per eV and atom and averaged over about 0.1 eV, is highest (0.97) at −0.65 eV. It stays above half of that from −1.18 to −0.08 eV. Within 1.5 eV of the Fermi level it is lowest (0.000) at +1.00 eV.", "The remaining notes are on the crystal's structure and ground state.", "The crystal's relaxation moved far from the starting structure.", "The magnetic order is undecided, since the lowest states are too close to rank with confidence.", "The electrons with a U may settle in several states, and this is the lowest that a search found in this cell.", "The ground state's Fermi level lies less than 0.1 eV below a gap of about 1.8 eV, with 1 hole between them for every 34 atoms. A functional without exact exchange, or a high symmetry, can spread out a carrier that the real crystal traps.", "The crystal comes out as a metal with its U, which suits insulators: a U favours moments, and an order of charges or orbitals that would open a gap can be missed."]}, "run_times": {"this_property": ["Our DFT code, r²SCAN+U single point with density of states (34 atoms, 6×6×6 k-mesh, 10×10×10 k-mesh for the density of states, spin-polarised): 10 min on 16 vCPUs (AMD EPYC)."]}}